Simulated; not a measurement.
{"material": "amorphous Ge₃₇Se₆₃", "family": "infrared chalcogenide glasses", "design": {"base": "Ge", "second": "Se", "second_percent": 63, "third": null, "third_percent": 0, "fourth": null, "fourth_percent": 0}, "nominal_atomic_percent": {"Ge": 37.0, "Se": 63.0}, "method": "One cell of this glass, which learned potentials quenched from the melt and DFT then relaxed. One cell's values scatter about the glass's. The melts were cooled under a load, which was chosen to bring six trial glasses near their measured densities. So fast a quench leaves more disorder than a real glass has, and the composition may really crystallise or unmix. VASP then calculated the cells in r²SCAN+rVV10 at one k-point, without spin. A learned potential proposes how the ions follow a strain or a field, and directions in which it slides are pinned. That can leave one cell's modulus a fifth too high. The moduli are Voigt's averages, an upper bound. Neighbours are counted within 0.4 Å of the sum of their covalent radii but not across four-membered rings, and their means are over the atoms. The mean bond length averages each kind of bond's median. The formation energy is from the elements' crystals and molecules, with no correction. The electrons' responses are plain r²SCAN's. The spectrum is of independent electrons on a finer mesh, with the empty bands raised by HSE06's shift. Tauc's line is fitted where α is 100,000 to 400,000 per cm. The index is at 1550 nm, from that spectrum alone. The index leaves out the defects' absorption, below the Tauc gap or under 0.25 eV in r²SCAN. A nearly gapless cell's index can be a fifth from the others'.", "check_against_measurements": {"summary": "Against measurements on chalcogenide films and glasses, this method's mean error, and its root-mean-square error in a change, were: density 3% low and 4% (32 cases, and 1 with no value); Young's modulus 14% low and 20% (32 cases); index 7% high and 11% (18 cases); dielectric constant κ 4% high and 24% (8 cases, and 2 with no value); Tauc gap 22% low and 29% (27 cases). Over amorphous materials of all sorts, they were 1% high and 2% for 50 bond lengths, and 1% high and 13% for 53 coordination numbers. Between like materials the Tauc gap did no better than predicting no change. There were too few cases to judge dielectric constant κ. No formation energy or thermal conductivity was compared.", "properties": {"density": {"bar": "met", "least_change_taken_as_resolved": "10%"}, "Young's modulus": {"bar": "missed, with an error in a change of 20%, against a bar of 13% and 44% for predicting no change", "least_change_taken_as_resolved": "22%"}, "refractive index": {"bar": "missed, with an error in a change of 11%, against a bar of 3.5% and 22% for predicting no change", "least_change_taken_as_resolved": "13%"}, "mean bond length": {"bar": "missed, with an error in a change of 2.7% among films, against a bar of 2% and 22% for predicting no change", "least_change_taken_as_resolved": "4%"}, "mean coordination number": {"bar": "missed, with an error in a change of 13% (15% among films), against a bar of 10% and 69% for predicting no change", "least_change_taken_as_resolved": "17%"}}, "failed": {"Tauc gap, between like materials": "an error in a change of 29%, against a bar of 9% and 24% for predicting no change"}}, "atoms_in_the_cell": {"Ge": 37, "Se": 63}, "density_g_per_cm3": 4.385, "youngs_modulus_gpa": 19.721, "mean_coordination": 2.72, "mean_bond_length_angstrom": 2.395, "formation_energy_ev_per_atom": -0.186, "static_dielectric_constant": 11.63, "refractive_index": 2.712, "tauc_gap_ev": 1.225, "bulk_modulus_gpa": 15.224, "shear_modulus_gpa": 7.679, "electronic_dielectric_constant": 6.987, "hse06_gap_between_levels_at_gamma_ev": 1.244, "failures": [], "structure_from_the_learned_potential": {"cubic_cell_side_angstrom": 14.178, "positions_angstrom": {"Ge": [[14.144, 10.66, 1.424], [0.561, 6.981, 2.056], [3.156, 0.917, 5.037], [7.683, 8.336, 13.541], [2.239, 11.543, 12.91], [13.115, 4.641, 3.157], [10.201, 10.6, 9.601], [0.715, 6.051, 8.074], [13.999, 13.804, 12.165], [5.212, 11.178, 7.216], [9.702, 5.597, 3.252], [6.3, 9.557, 4.274], [2.467, 8.204, 14.128], [10.948, 12.0, 3.062], [6.04, 1.83, 0.887], [7.615, 4.018, 2.937], [12.11, 2.641, 13.366], [11.203, 4.948, 10.532], [2.178, 9.135, 7.73], [2.932, 0.672, 13.686], [5.175, 2.799, 11.777], [5.024, 5.628, 13.835], [1.983, 12.496, 7.226], [3.522, 4.701, 9.706], [14.09, 13.019, 4.076], [8.203, 4.909, 6.449], [5.581, 7.423, 7.1], [12.777, 8.393, 9.064], [12.333, 11.114, 6.673], [7.573, 10.809, 1.828], [6.147, 1.56, 6.571], [11.432, 5.646, 14.168], [9.383, 1.842, 8.344], [10.367, 8.283, 12.165], [1.415, 4.08, 5.834], [12.811, 1.67, 10.145], [7.71, 13.288, 8.738]], "Se": [[7.933, 7.256, 6.705], [4.267, 0.347, 1.476], [8.282, 8.917, 3.099], [10.045, 4.011, 12.911], [2.461, 0.66, 7.296], [11.137, 3.815, 2.135], [11.685, 0.343, 11.882], [14.168, 8.47, 0.122], [4.729, 7.897, 4.908], [3.105, 2.898, 12.962], [1.629, 6.43, 5.873], [12.04, 14.058, 3.516], [10.341, 8.6, 8.481], [5.336, 13.226, 8.509], [0.669, 4.683, 1.51], [0.206, 10.649, 3.783], [7.218, 10.845, 6.043], [1.402, 3.74, 8.258], [5.847, 7.587, 0.663], [10.934, 10.544, 11.866], [3.401, 9.552, 12.426], [3.273, 3.262, 4.682], [1.705, 7.461, 9.639], [11.503, 12.287, 8.6], [8.202, 7.766, 11.283], [6.105, 5.023, 11.846], [14.153, 11.435, 12.159], [10.684, 10.605, 4.986], [0.693, 0.505, 10.133], [12.558, 6.064, 8.124], [3.482, 13.311, 11.952], [8.65, 0.66, 10.268], [8.175, 3.847, 8.586], [13.867, 13.076, 6.457], [7.567, 10.689, 13.645], [0.566, 0.682, 14.155], [4.672, 2.378, 9.579], [6.738, 1.4, 12.854], [8.803, 12.764, 2.383], [13.502, 3.254, 5.051], [2.096, 11.651, 1.079], [6.491, 3.865, 5.11], [5.338, 10.957, 2.615], [13.647, 9.193, 6.764], [1.622, 0.239, 3.311], [5.367, 0.206, 4.66], [2.703, 5.997, 13.301], [11.76, 2.001, 8.042], [5.048, 5.27, 7.853], [12.906, 7.02, 3.535], [2.694, 8.05, 2.345], [11.925, 11.308, 0.931], [4.905, 9.203, 8.611], [7.895, 11.133, 9.634], [3.357, 11.373, 5.661], [7.984, 1.752, 2.213], [5.328, 4.093, 1.566], [12.219, 6.904, 11.737], [9.891, 7.822, 0.332], [13.327, 3.716, 11.29], [8.521, 0.259, 6.662], [10.227, 4.476, 5.405], [1.862, 11.237, 9.151]]}}, "structure_relaxed_by_dft": {"cubic_cell_side_angstrom": 14.263, "positions_angstrom": {"Ge": [[14.152, 10.817, 1.504], [0.493, 7.085, 1.949], [3.263, 0.878, 5.132], [7.688, 8.187, 13.639], [2.142, 11.754, 13.007], [13.231, 4.647, 3.093], [10.165, 10.502, 9.888], [0.786, 6.028, 8.125], [14.043, 14.077, 12.231], [5.276, 11.268, 7.251], [9.75, 5.566, 3.32], [6.291, 9.515, 4.322], [2.168, 8.258, 13.907], [11.018, 12.099, 3.225], [6.182, 1.976, 0.962], [7.807, 3.87, 3.095], [12.175, 2.762, 13.321], [11.355, 5.081, 10.46], [2.287, 9.159, 7.765], [2.967, 0.79, 13.765], [5.267, 2.877, 11.835], [4.48, 5.553, 13.924], [2.07, 12.543, 7.332], [3.732, 4.767, 9.898], [14.205, 13.066, 4.242], [8.266, 5.0, 6.591], [5.555, 7.441, 7.116], [12.908, 8.471, 9.264], [12.431, 11.158, 6.888], [7.712, 10.668, 1.899], [6.335, 1.659, 6.569], [11.453, 5.514, 0.018], [9.319, 1.891, 8.259], [10.514, 8.161, 12.375], [1.406, 4.056, 5.847], [12.815, 1.747, 10.066], [8.163, 12.847, 8.375]], "Se": [[7.909, 7.346, 6.787], [4.313, 0.487, 1.458], [8.286, 8.772, 3.224], [10.063, 3.991, 12.889], [2.613, 0.592, 7.405], [11.197, 3.772, 2.22], [11.711, 0.522, 11.908], [14.024, 8.703, 0.16], [4.652, 7.924, 4.935], [3.13, 2.966, 12.949], [1.566, 6.414, 5.868], [12.193, 14.137, 3.595], [10.438, 8.517, 8.714], [5.612, 13.14, 8.573], [0.604, 4.811, 1.329], [0.185, 10.693, 3.862], [7.251, 10.852, 6.036], [1.339, 3.69, 8.227], [5.678, 7.668, 0.386], [11.198, 10.379, 12.058], [3.223, 9.748, 12.416], [3.312, 3.226, 4.762], [1.788, 7.502, 9.636], [11.529, 12.209, 8.832], [8.403, 7.574, 11.443], [5.781, 5.211, 11.789], [14.148, 11.709, 12.247], [10.78, 10.749, 5.172], [0.605, 0.55, 10.128], [12.694, 6.147, 8.255], [3.415, 13.488, 12.012], [8.688, 0.479, 9.996], [8.306, 3.996, 8.744], [13.962, 13.125, 6.629], [7.938, 10.57, 13.82], [0.584, 0.834, 14.227], [4.762, 2.398, 9.644], [6.864, 1.568, 12.973], [8.812, 12.692, 2.592], [13.608, 3.233, 4.953], [1.998, 11.832, 1.101], [6.569, 4.025, 5.19], [5.446, 10.926, 2.6], [13.738, 9.247, 6.886], [1.685, 0.159, 3.453], [5.472, 0.306, 4.621], [2.052, 6.229, 12.886], [11.76, 2.136, 8.018], [4.935, 5.297, 7.778], [13.028, 7.025, 3.546], [2.675, 8.073, 2.015], [11.888, 11.381, 1.09], [4.915, 9.242, 8.613], [7.987, 11.188, 10.229], [3.381, 11.431, 5.707], [8.118, 1.604, 2.29], [5.815, 4.207, 1.698], [12.413, 6.864, 11.884], [9.934, 7.629, 0.436], [13.434, 3.758, 11.205], [8.725, 1.049, 6.141], [10.373, 4.836, 5.603], [1.922, 11.228, 9.227]]}}, "run_times": ["melt and quench on a learned NEP in LAMMPS, and an anneal on PET-MAD-S 1.6, 6 runs (100 atoms): 695 to 2,226 s each on 4 vCPUs (AMD EPYC, Intel Xeon).", "r²SCAN+rVV10 relaxation in VASP, 6 runs (100 atoms): 314 to 1,450 s each on 16 vCPUs (AMD EPYC, Intel Xeon).", "r²SCAN response to a field in VASP, 4 runs (100 atoms): 1,008 to 1,135 s each on 16 vCPUs (Intel Xeon).", "r²SCAN+rVV10 force constants in VASP, 4 runs (100 atoms): 441 to 494 s each on 16 vCPUs (AMD EPYC, Intel Xeon).", "r²SCAN+rVV10 elastic constants in VASP, 6 runs (100 atoms): 695 to 1,020 s each on 16 vCPUs (AMD EPYC, Intel Xeon).", "HSE06 levels in VASP, 4 runs (100 atoms): 159 to 249 s each on 16 vCPUs (AMD EPYC, Intel Xeon).", "r²SCAN optical spectrum in VASP, 4 runs (100 atoms): 367 to 663 s each on 16 vCPUs (AMD EPYC, Intel Xeon)."]}